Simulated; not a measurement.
{"property": "XPS core-level shifts at a defect", "host": "monoclinic HfO₂", "formula": "HfO2", "space_group": "P2_1/c", "defect": "an interstitial Rh", "symbol": "Rh_i(+1)", "charge": 1, "series": ["Core-level shifts of Rh in monoclinic HfO₂", "Core-level shifts of the host's atoms around an interstitial guest in monoclinic HfO₂"], "method": "Every value is calculated by DFT, and not measured, in the plane-wave PAW program VASP 6.6.1. The cell has 144 sites, on a lattice from r²SCAN in our DFT code, with one mean-value k-point, a cutoff of 410 eV and the PAW files Hf_sv_GW, O and Rh_pv. The start is the lowest state of this charge in an earlier search of many sites, shapes and spins, in r²SCAN and HSE06. Its relaxation is in the meta-GGA r²SCAN, as a closed shell. That state's bonds, charges and core levels are used to choose at most three atoms, within 5.5 Å of the defect. On that structure, r²SCAN, the screened hybrid HSE06 and the GGA PBEsol give each one's binding energy as the difference of two total energies (ΔSCF), without and with a whole core hole. Its electron leaves the cell, the valence electrons relax, and the atoms and the other core electrons are held. The hole has no spin, and there is no spin–orbit coupling. Such an energy holds a constant of the PAW file, so only its shift is given, from a reference in the same supercell. Our own code aligns each cell with the perfect one by its far atoms' core levels, and takes out the potential of a charged defect's images, as Kumagai and Oba's point charges (Phys. Rev. B 89, 195205) in the crystal's calculated static permittivity. Bader charges are from critic2, with the smooth valence density summed in the whole density's basins, so they can differ from all-electron ones. The warm-ups start from neutral atoms' density, which in a charged cell draws a harmless warning from VASP's mixer (BRMIX).", "definitions": "A positive shift is to a higher binding energy. It's that between two peaks of one sample, with one Fermi level, in the limit of few defects. A defect that moves the Fermi level also moves all the peaks together, which isn't counted. A charged defect's own potential is counted, with no screening by free carriers or by a nearby defect of the other sign. The initial-state part is from the Kohn–Sham core level in the ground state, and the screening part is the rest, which is negative where the electrons screen the hole better than at the reference. The final state is the one that an SCF with a closed shell reached, and there are no satellites, widths or intensities. Few atoms lie beside a dilute defect, so a shift doesn't show that its peak could be seen. A small v is a vacancy.", "lab_check": "This method missed its lab check, whose mark was a mean miss of 25%. On 36 shifts of a host's atom with one or two known bonds changed, r²SCAN's mean miss was 0.63 eV, or 56% of the measured shifts' mean size (59% in HSE06 and 52% in PBEsol). Of the 34 that were measured at 0.3 eV or more, it gave 33 the right sign and 1 almost no shift, but it gave the smaller shift of Si–H in silicon the wrong sign. All are lines of O, C, Si, Ge or As, so no metal's line was checked, and none was measured at a lone defect in a bulk crystal. They are of the same bond at a surface, at an interface or in a film, where its strain, screening and charge differ. Our shift was too large in 13 of the 14 where our defect was charged (mostly O–H), and too small in 15 of the 22 where it was neutral. On 6 shifts between two forms of a guest, mostly in heavily doped or implanted samples, r²SCAN's mean miss was 2.55 eV (89%), with every sign right. Most of that miss is from two shifts in SiO₂ between forms of opposite charge, which it made about 2.5 times too large.", "known_error": "In our tests in r²SCAN, a cell about twice as large moved 35 shifts at 16 charged defects by a mean 0.02 eV (1.5% of their mean size) and at most 0.08, and 12 shifts at 6 neutral ones by a mean 0.04 eV (6%) and at most 0.15, at a deep defect in silicon. A cutoff of 600 eV with harder PAW files for the light elements moved 20 shifts by a mean 0.01 eV (0.7%). Like atoms' core levels in the perfect cells differ by up to 0.04 eV, and mostly by under 0.01, so a shift of under 0.1 eV means little. Searching 47 defects again, with three times the random moves, found a state that was over 0.1 eV lower at 5 of their 154 stable charges (3%), all in oxides.", "notes": ["In our tests on a few gas molecules, this PAW file for Hf, with its frozen core, made Hf 4f shifts from the HfO₂ molecule's line about 0.3 eV (19%) larger than all-electron ΔSCF's in PySCF."], "lines": [{"line": "Rh 3d", "atom": "Rh1", "which": "the defect's own Rh", "neighbours_in_r²SCAN": "4 O at 2.04 Å and 2 Hf at 2.51 Å", "Bader_charge_in_r²SCAN_e": 0.46, "against": "the line of Rh_Hf(-1) in the same crystal", "shift_eV": {"r²SCAN": -1.29, "HSE06": -1.67, "PBEsol": -0.98}, "agreement_between_methods": "The three methods agree on the sign. They span 0.69 eV, or 53% of their mean size.", "parts_in_r²SCAN_eV": {"initial_state": -1.16, "screening": -0.13}, "alignment_and_images_included_in_r²SCAN_eV": 0.55, "reference_sites_in_r²SCAN": [{"neighbours": "6 O at 1.98 to 2.23 Å", "Bader_charge_e": 1.38}]}, {"line": "O 1s", "atom": "O5", "which": "the O whose bonds the defect changes most, or one of several such, which is on or near a site of its own, 2.0 Å from the nearest part of the defect", "neighbours_in_r²SCAN": "1 Rh at 2.04 Å and 3 Hf at 2.10 to 2.21 Å", "Bader_charge_in_r²SCAN_e": -1.23, "against": "the line of O on the same kind of site in the perfect crystal", "shift_eV": {"r²SCAN": 0.77, "HSE06": 0.8, "PBEsol": 0.82}, "shift_from_the_mean_line_of_all_its_sites_eV": {"r²SCAN": 0.53, "HSE06": 0.54, "PBEsol": 0.59}, "agreement_between_methods": "The three methods agree on the sign. They span 0.05 eV, or 6% of their mean size.", "parts_in_r²SCAN_eV": {"initial_state": 0.98, "screening": -0.21}, "alignment_and_images_included_in_r²SCAN_eV": 0.32, "reference_sites_in_r²SCAN": [{"share": 0.5, "neighbours": "4 Hf at 2.14 to 2.25 Å", "Bader_charge_e": -1.35, "shift_from_the_mean_eV": 0.24}, {"is_this_atom's": true, "share": 0.5, "neighbours": "3 Hf at 2.04 to 2.14 Å", "Bader_charge_e": -1.29, "shift_from_the_mean_eV": -0.24}]}, {"line": "Hf 4f", "atom": "Hf6", "which": "the Hf whose bonds the defect changes most, or one of several such, which is on or near a site of its own, 2.5 Å from the nearest part of the defect", "neighbours_in_r²SCAN": "7 O at 2.08 to 2.24 Å and 1 Rh at 2.51 Å", "Bader_charge_in_r²SCAN_e": 2.57, "against": "the line of Hf in the perfect crystal", "shift_eV": {"r²SCAN": -0.02, "HSE06": 0.0, "PBEsol": -0.02}, "agreement_between_methods": "The three methods agree that it's within 0.1 eV of zero. They span 0.02 eV.", "parts_in_r²SCAN_eV": {"initial_state": 0.19, "screening": -0.21}, "alignment_and_images_included_in_r²SCAN_eV": 0.32, "reference_sites_in_r²SCAN": [{"neighbours": "7 O at 2.04 to 2.25 Å", "Bader_charge_e": 2.65}]}], "structure_in_r²SCAN": {"shape": "One Rh lies between the sites, with 4 O at 2.04 Å and 2 Hf at 2.51 Å.", "largest_force_eV_per_Å": 0.02, "triplet_above_the_closed_shell_at_this_structure_and_k_point_eV": 2.02, "nearest_and_most_shifted_atoms": {"columns": "atom, x, y and z (Å from the defect's middle), Bader charge (e), and initial-state shift (eV; Hf 4f, O 1s and Rh 3d) from its own site in the perfect crystal, or for one of the defect's own atoms from its reference", "rows": ["Rh1 0.000 0.000 0.000 +0.46 -1.16", "O2 -0.045 -0.916 1.821 -1.24 +0.97", "O3 0.044 0.917 -1.821 -1.24 +0.97", "O4 -0.539 1.765 0.877 -1.23 +0.98", "O5 0.539 -1.765 -0.878 -1.23 +0.98", "Hf6 -1.888 0.188 1.648 +2.57 +0.19", "Hf7 1.887 -0.187 -1.649 +2.57 +0.19", "O8 2.435 1.300 -0.163 -1.35 +0.10", "O9 -2.435 -1.299 0.162 -1.35 +0.10", "Hf10 1.275 -2.416 1.070 +2.64 +0.41", "Hf11 -1.275 2.417 -1.070 +2.64 +0.41", "O12 2.854 -1.262 0.062 -1.35 +0.23", "O13 -2.854 1.263 -0.063 -1.35 +0.23", "Hf14 -1.266 -2.824 -1.082 +2.65 +0.27", "Hf15 1.266 2.825 1.082 +2.65 +0.27", "O16 1.867 1.327 2.466 -1.36 +0.24", "O17 -2.803 -1.328 2.777 -1.34 +0.38", "O18 2.802 1.329 -2.777 -1.34 +0.38"]}, "references": {"Rh_Hf(-1)": "One Rh lies on a 7-fold site of Hf, with 6 O at 1.98 to 2.23 Å."}, "primitive_cell_Å": ["5.1136 0.0000 -0.0068", "0.0000 5.1816 0.0000", "-0.8647 0.0000 5.2237"], "supercell_matrix": [[-1, 2, -1], [1, 2, 1], [2, -1, -1]], "nearest_image_Å": 12.4}, "run_times": ["r²SCAN relaxation in VASP, with core levels and a triplet's single point, 2 runs (144 to 145 atoms): 823 to 1,392 s each on 16 vCPUs (AMD EPYC).", "r²SCAN relaxation of the perfect cell in VASP, with core levels and Bader charges (144 atoms): 341 s on 16 vCPUs (AMD EPYC).", "r²SCAN single point in VASP, and its Bader charges in critic2, 3 runs (144 to 145 atoms): 274 to 1,590 s each on 16 vCPUs (AMD EPYC).", "r²SCAN single points without a core hole and with each, in VASP, from a semilocal warm-up, 4 runs (144 to 145 atoms): 580 to 1,215 s each on 16 vCPUs (AMD EPYC, Intel Xeon).", "HSE06 single point without a core hole, in VASP, from a semilocal warm-up, 3 runs (144 to 145 atoms): 1,096 to 10,280 s each on 16 vCPUs (AMD EPYC, Intel Xeon).", "HSE06 single point with a core hole, in VASP, from a semilocal warm-up, 7 runs (144 to 145 atoms): 1,113 to 2,034 s each on 16 vCPUs (AMD EPYC, Intel Xeon).", "PBEsol single points without a core hole and with each, in VASP, from a semilocal warm-up, 4 runs (144 to 145 atoms): 370 to 663 s each on 16 vCPUs (AMD EPYC).", "PBEsol single point without a core hole, in VASP, from a semilocal warm-up (144 atoms): 222 s on 16 vCPUs (AMD EPYC)."]}